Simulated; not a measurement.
{"formula": "MnPO4", "space_group": "Pnma", "property": "vacancy", "of": {"defect": "Mn vacancy", "charge": 0}, "method": {"name": "r²SCAN+U (U = 1.7 eV on Mn) supercell, relaxed in a fixed cell", "program": "dft", "known_error": ""}, "notes": ["It is in an antiferromagnetic supercell of 96 atoms that repeats every 11.3 Å.", "With a U, the energy of elemental Mn has a shift that is fitted to measured formation enthalpies.", "In the compound the chemical potential of Mn is at most its element's, and wherever it is lower, the vacancy costs less by as much.", "Only the neutral defect was calculated, though in a crystal with a gap a charged one may cost less.", "The remaining notes are on the crystal's structure and ground state.", "In our tests on oxides, the gap in r²SCAN with a U missed measured ones by 0.5 eV on average, and was about as often too wide as too narrow.", "r²SCAN+U can choose the wrong magnetic order, or give one to a crystal that really has none."], "structure": {"cell": {"a": 9.681, "b": 5.941, "c": 4.812}, "sites": [["Mn", "4c", 0.2133, 0.25, 0.0839], ["P", "4c", 0.4023, 0.25, 0.6013], ["O", "4c", 0.0583, 0.25, 0.8505], ["O", "4c", 0.3773, 0.25, 0.2874], ["O", "8d", 0.1673, 0.5476, 0.2478]], "relaxed_in": "r²SCAN+U (U = 1.7 eV on Mn)", "starting_structure": "a calculated one from the Open Quantum Materials Database"}, "values": {"formation_energy_with_its_atom_put_in_its_element_eV": 9.25, "element_as": "Mn's fitted energy", "change_of_net_moment_muB": 3.0}, "ground_state": {"method": "r²SCAN+U", "program": "dft", "energy_above_hull_meV_per_atom": 16, "magnetic_order": "antiferromagnetic"}, "notes_on_the_results": {"notes": ["Relaxing moves the nearest atoms: 4 O by between 0.52 Å inwards and 0.25 Å outwards. That counts only the distance from the site, and the whole move is up to 1.06 Å. The distances that shorten by 0.4 Å or more, to under 3.6 Å, are 1 Mn–O from 2.32 to 1.86 Å, 1 O–O from 2.81 to 1.47 Å, 1 O–P from 3.54 to 2.55 Å, 1 O–P from 3.23 to 2.56 Å, 1 O–O from 3.32 to 2.65 Å, 1 O–O from 4.06 to 3.31 Å and 1 more, which may include new bonds. One further O atom moves by 0.8 Å.", "The crystal's gap in r²SCAN+U is 1.49 eV, and the vacancy leaves 1.0 empty states in it, about 1.1 eV above the valence band. Its filled levels lie up to about 0.2 eV above the valence band.", "If Mn's charge in the crystal is +3, as was assumed, its vacancy leaves three holes. A U can hold them on single atoms, so relaxations were started with them on chosen atoms, and with none chosen. In the lowest, they go partly to 1 Mn at 3.9 Å from the empty site. The moment within that atom's sphere is 2.7 μB, against 3.3 in the crystal. Every start ended in that state. No start put a lone hole on a single anion. Other placements may be lower.", "A learned potential (PET-OMat) gave DFT its first guess. It also pushed the atoms around this vacancy to look for other minima, and the lowest that it reached in that way led DFT to the form that counts. Such a search can miss a still lower one. Four further starting structures for DFT had a new bond between two of the vacancy's anions, or one anion moved into the empty site. Those gave no clearly lower form. Also relaxed: the same site from a starting structure with bonded anions, 0.12 eV higher (its largest move is O's 0.36 Å and its shortest new contact is Mn–O at 1.91 Å); the same site from its first guess, 0.28 eV higher (its largest move is O's 0.25 Å and its shortest new contact is Mn–O at 1.88 Å); the same site from a starting structure with an anion in the empty site, 0.40 eV higher (its largest move is O's 1.79 Å and its shortest new contact is O–O at 1.45 Å); the same site from a starting structure with an anion in the empty site, 0.83 eV higher.", "The remaining notes are on the crystal's structure and ground state.", "The crystal lies 16 meV per atom above another structure of this formula, one built by analogy with a form of MnAsO₄, in space group P2_1/c."]}, "run_times": {"this_property": ["The learned potential PET-OMat, relaxations of a supercell with a vacancy (95 atoms, 1 defect position): 2.0 min on 16 vCPUs (Intel Xeon).", "r²SCAN+U relaxation in a fixed cell, 19 runs (4 k-points, spin-polarised): from 46 s (96 atoms, 8 steps) to 6.4 min (95 atoms, 39 steps) on 16 vCPUs, summing to 58 min.", "r²SCAN+U single point, 2 runs (24 atoms, spin-polarised): 24 s (16 k-points) and 49 s (64 k-points) on 4 vCPUs (Intel Xeon).", "r²SCAN+U single point, 2 runs (95 atoms, 16 k-points, spin-polarised): 56 to 83 s each on 16 vCPUs.", "Together these used 17 vCPU-hours.", "Its runs, timed or not, include those on the perfect crystal, but not any shared ones behind its element's energy."]}}